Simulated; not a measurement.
{"formula": "LaCO", "space_group": "C2/m", "property": "surface energy and band edges", "of": {"face": "(1 1 -1)", "termination": "O, with C at 0.51 Å beneath it as cut"}, "method": {"name": "r²SCAN on a slab, with HSE06 for the band edges that are marked so", "program": "dft", "known_error": "In our tests on ten faces, ionisation energies were on average 0.4 eV off in HSE06 and 0.8 in r²SCAN, and up to 1.1 and 1.7 too low (MgO), and seven faces' affinities 0.3 and 0.4 eV off on average, and up to 0.9 and 1.2; the surface energy is untested."}, "notes": ["The band edges are the crystal's own, and leave out the face's states in the gap.", "The cut breaks 6.2 La–C (2.82 Å) and 6.2 La–O (2.43 Å) bonds per nm², for the two new faces together.", "The slab is bare and stoichiometric. A learned potential (PET-OMat) chose its cut and starting positions, from which r²SCAN relaxed it, with its middle held. A reconstruction may have been missed.", "The remaining notes are on the crystal's structure and ground state.", "The gap in r²SCAN is typically 20 to 30% too narrow, by our tests."], "values": {"surface_energy_J_per_m2": 0.61, "ionisation_energy_eV": 5.69, "electron_affinity_eV": 2.3, "ionisation_energy_hse06_eV": 6.31, "electron_affinity_hse06_eV": 1.89, "gap_at_face_eV": 3.23, "filled_surface_states_above_valence_top_eV": 0.17, "tensile_surface_stress_averaged_over_directions_N_per_m": 0.8, "outer_atoms_move_out_from_slab_middle_A": {"O": -0.2}}, "structure": {"cell": {"a": 7.087, "b": 4.003, "c": 7.351, "beta": 95.47}, "sites": [["La", "4i", 0.184, 0, 0.2077], ["C", "4i", 0.4594, 0, 0.5718], ["O", "4i", 0.1524, 0, 0.8794]], "relaxed_in": "r²SCAN", "starting_structure": "a calculated one from the Materials Project", "slab": {"atoms": 42, "thickness_A": 22.4, "surface_cell": {"a": 4.07, "b": 8.1, "gamma": 79.4}}}, "ground_state": {"method": "r²SCAN", "program": "dft", "energy_above_hull_meV_per_atom": 34, "magnetic_order": "none"}, "run_times": {"this_property": ["The learned potential PET-OMat, first guess at the structure, which DFT may not use (6 atoms): 13 s on 4 vCPUs (AMD EPYC).", "The learned potential PET-OMat, screening and relaxations of candidate slabs, 4 runs (at most 128 atoms): from 27 s (1 face) to 2.1 min (14 faces) on 16 vCPUs (Intel Xeon), summing to 3.8 min.", "r²SCAN relaxation in a fixed cell, 5 runs (cell with vacuum): from 10 s (18 atoms, 16 k-points, 2 steps) to 30 s (36 atoms, 9 k-points, 6 steps) on 16 vCPUs (AMD EPYC), summing to 1.8 min.", "r²SCAN relaxation in a fixed cell (12 atoms, 16 k-points, cell with vacuum, 7 steps): 17 s on 4 vCPUs (AMD EPYC).", "r²SCAN single point, 3 runs (cell with vacuum): from 12 s (30 atoms, 15 k-points) to 24 s (54 atoms, 9 k-points) on 16 vCPUs (AMD EPYC), summing to 54 s.", "r²SCAN single point, 9 runs: from 6 s (6 atoms, 100 k-points) to 39 s (36 atoms, 9 k-points, cell with vacuum) on 4 vCPUs (AMD EPYC), summing to 2.5 min.", "r²SCAN single point with band energies, 3 runs (cell with vacuum): from 12 s (18 atoms, 25 k-points, bands at 34 k-points) to 42 s (54 atoms, 9 k-points, bands at 20 k-points) on 16 vCPUs (AMD EPYC), summing to 91 s.", "r²SCAN single point with band energies, 2 runs (6 atoms, bands at 1 k-point): 5 s (50 k-points) and 7 s (75 k-points) on 4 vCPUs (AMD EPYC).", "HSE06 single point with band energies (6 atoms, 50 k-points, bands at 3 k-points): 10 s on 16 vCPUs (AMD EPYC).", "HSE06 single point, 3 runs (cell with vacuum): from 45 s (12 atoms, 9 k-points) to 8.5 min (36 atoms, 4 k-points) on 16 vCPUs (AMD EPYC), summing to 17 min.", "Together these used 6.9 vCPU-hours.", "These runs were for 3 cuts of its faces together."]}}